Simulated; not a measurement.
{"formula": "Sc6MgRh5", "space_group": "Immm", "property": "relaxed structure and formation energy", "method": {"name": "r²SCAN", "program": "dft", "known_error": "On alloys and other crystals with few anions or none in our tests, it missed measured formation enthalpies by 0.05 eV per atom and volumes by 1.5% on average. Its competing phases and elements may have used any of our builds. Put on one zero, their energies agreed within 0.13 meV per atom in nine of ten, but about one magnetic run in fifty ended in another state."}, "notes": ["A learned potential took the relaxation's first steps, and DFT finished it. No distortion of lower symmetry was looked for, except any that an order of spins or orbitals brings, so the crystal may be unstable against one.", "The hull is built from a list of measured and predicted phases of these elements, in the same method. Most of those were relaxed by a learned potential and then loosely by DFT, which in a few left the potential's cell as it was.", "In our tests the cohesive energies of 22 transition metals missed by 0.4 eV per atom on average, and a compound carries its elements' errors in proportion.", "The states at the Fermi level are averaged over about 0.1 eV.", "A label such as Sc1 counts that element's sites, in the structure's order.", "The formation energy is relative to hcp Sc (ferromagnetic in r²SCAN, unlike the real metal; the moments lower that metal by about 40 meV per Sc atom), hcp Mg and fcc Rh.", "Our list of phases has no other structure of this formula, so none was compared."], "structure": {"cell": {"a": 4.588, "b": 6.522, "c": 13.835}, "sites": [["Sc", "4g", 0, 0.2644, 0], ["Sc", "8l", 0, 0.2434, 0.328], ["Mg", "2b", 0, 0.5, 0.5], ["Rh", "2c", 0.5, 0.5, 0], ["Rh", "4i", 0, 0, 0.1625], ["Rh", "4j", 0.5, 0, 0.3325]], "relaxed_in": "r²SCAN", "before_relaxation": {"source": "a calculated one from the Alexandria database", "space_group": "Immm", "cell": {"a": 4.614, "b": 6.561, "c": 13.878}, "sites": [["Sc", "4g", 0, 0.2641, 0], ["Sc", "8l", 0, 0.2436, 0.3279], ["Mg", "2b", 0, 0.5, 0.5], ["Rh", "2c", 0.5, 0.5, 0], ["Rh", "4i", 0, 0, 0.1618], ["Rh", "4j", 0.5, 0, 0.3321]]}}, "values": {"formation_energy_eV_per_atom": -0.874, "energy_above_hull_meV_per_atom": 29, "cohesive_energy_eV_per_atom": 5.3, "band_gap_eV": 0.0, "states_at_fermi_level_per_eV_per_atom": 0.44, "unenhanced_sommerfeld_coefficient_mJ_per_K2_per_mol_of_atoms": 1.04, "density_g_per_cm3": 6.49, "volume_Å3_per_atom": 17.25, "magnetic_order": "none", "dimensions_of_bonding": 3, "is_polar": false, "nearest_neighbours_Å": {"Sc–Rh": 2.76, "Sc–Mg": 2.87}, "neighbours": {"Sc1": "6 Rh (2 at 2.76, 2 at 2.78 and 2 at 2.83 Å), 2 Mg at 2.87 Å and 6 Sc (1 at 3.07, 4 at 3.31 and 1 at 3.45 Å)", "Sc2": "7 Rh at 2.78 to 2.86 Å, 1 Mg at 2.91 Å and 6 Sc at 3.15 to 3.35 Å", "Mg": "8 Sc (4 at 2.87 and 4 at 2.91 Å) and 6 Rh (4 at 3.21 and 2 at 3.26 Å)", "Rh1": "8 Sc (4 at 2.76 and 4 at 2.86 Å), 4 Rh at 3.26 Å and 2 Mg at 3.26 Å", "Rh2": "8 Sc (2 at 2.79, 2 at 2.83 and 4 at 2.84 Å), 2 Mg at 3.21 Å and 4 Rh (2 at 3.26 and 2 at 3.29 Å)", "Rh3": "8 Sc (4 at 2.78 and 4 at 2.79 Å) and 6 Rh (4 at 3.26 and 2 at 3.29 Å)"}, "lowest_mixture_of_other_formulas": [{"formula": "ScRh", "space_group": "Pm-3m", "share_of_atoms": 0.77, "formation_energy_eV_per_atom": -1.075, "structure_is_from": "the Materials Project"}, {"formula": "Sc11Rh4", "space_group": "Fm-3m", "share_of_atoms": 0.119, "formation_energy_eV_per_atom": -0.601, "structure_is_by_analogy": true}, {"formula": "ScMg3", "space_group": "P6_3/mmc", "share_of_atoms": 0.111, "formation_energy_eV_per_atom": -0.033, "structure_is_from": "the Materials Project"}], "energy_above_that_mixture_meV_per_atom": 29}, "notes_on_the_results": {"notes": ["No lower state came from starting with parallel or opposed spins."]}, "run_times": {"relaxation_and_ground_state": ["The learned potential PET-MAD, first guess at the structure, which DFT may not use (12 atoms): 14 s on 4 vCPUs (AMD EPYC).", "r²SCAN single point, 9 runs (12 atoms): from 10 s (160 k-points, light settings) to 30 s (160 k-points, spin-polarised, light settings) on 4 vCPUs (AMD EPYC), summing to 3.1 min.", "r²SCAN single point, 3 runs: from 10 s (12 atoms, 480 k-points) to 29 s (24 atoms, 120 k-points, spin-polarised, light settings) on 16 vCPUs (AMD EPYC), summing to 58 s.", "r²SCAN relaxation (12 atoms, 192 k-points, 5 steps): 9 s on 16 vCPUs (AMD EPYC).", "r²SCAN single point with band energies (12 atoms, 240 k-points, bands at 193 k-points): 16 s on 16 vCPUs (AMD EPYC).", "Together these used 36 vCPU-minutes."]}}